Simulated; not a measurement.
{"material": "amorphous Sn₇₁Zn₂₉ oxide", "family": "amorphous oxide semiconductors", "design": {"base": "Sn", "second": "Zn", "second_percent": 29, "third": null, "third_percent": 0, "fourth": null, "fourth_percent": 0}, "nominal_atomic_percent": {"O": 63.1, "Sn": 26.2, "Zn": 10.7}, "method": "One cell of this glass, which learned potentials quenched from the melt and DFT then relaxed. One cell's values scatter about the glass's. Springs kept the hot anions from pairing. So fast a quench leaves more disorder than a real glass has, and the composition may really crystallise or unmix. VASP then calculated the cells in r²SCAN+rVV10 at one k-point, without spin. A cell counts as relaxed if no force is over 0.15 eV/Å. A learned potential proposes how the ions follow a strain or a field, and directions in which it slides are pinned. That can leave one cell's modulus a fifth too high. The moduli are Voigt's averages, an upper bound. Neighbours are counted within 1.32 times the cation's usual distance to its three nearest anions, and their means are over the cations. The mean bond length averages each kind of bond's median. The formation energy is from the elements' crystals and molecules, whose runs had their own cutoff and k-meshes, with no correction. The electrons' responses are plain r²SCAN's. ε∞ is from our DFT code, by perturbation theory on a 3×3×3 mesh, with the cells as VASP had relaxed them. The ions' part of κ is VASP's, with Born charges from a finite field at one k-point. The spectrum is VASP's, of independent electrons on a 3×3×3 mesh, with the empty bands raised by HSE06's shift. Tauc's line is fitted where α is 30,000 to 200,000 per cm, and no gap is given where it ends well below the cells' lowest transitions. The index is at 633 nm, from our DFT code's ε∞, with that spectrum's dispersion.", "check_against_measurements": {"summary": "Against measurements on dense films and bulk glasses of oxides and oxynitrides, this method's mean error, and its root-mean-square error in a change, were: density 1% low and 5% (45 cases); Young's modulus 18% low and 21% (29 cases); index 1% high and 3% (34 cases); dielectric constant κ 3% low and 37% (76 cases); Tauc gap 13% low and 23% (31 cases, and 1 with no value). Over amorphous materials of all sorts, they were 1% high and 2% for 50 bond lengths, and 1% high and 13% for 53 coordination numbers. No formation energy or thermal conductivity was compared. Those cases had ε∞ from VASP's finite field at one k-point, so the index and κ with our DFT code's ε∞ haven't been compared with measurements.", "properties": {"density": {"bar": "met", "least_change_taken_as_resolved": "12%"}, "Young's modulus": {"bar": "missed, with an error in a change of 21% (23% among films), against a bar of 11% and 64% for predicting no change", "least_change_taken_as_resolved": "26%"}, "refractive index": {"bar": "missed, with an error in a change of 4.1% among films, against a bar of 3.5% and 19% for predicting no change", "least_change_taken_as_resolved": "7%"}, "dielectric constant κ": {"bar": "missed, with an error in a change of 37% (45% among films), against a bar of 15% and 90% for predicting no change", "least_change_taken_as_resolved": "57%"}, "mean bond length": {"bar": "missed, with an error in a change of 2.7% among films, against a bar of 2% and 22% for predicting no change", "least_change_taken_as_resolved": "4%"}, "mean coordination number": {"bar": "missed, with an error in a change of 13% (15% among films), against a bar of 10% and 69% for predicting no change", "least_change_taken_as_resolved": "17%"}}}, "atoms_in_the_cell": {"O": 62, "Sn": 26, "Zn": 10}, "density_g_per_cm3": 6.469, "youngs_modulus_gpa": 116.391, "mean_coordination": 5.694, "mean_bond_length_angstrom": 2.068, "formation_energy_ev_per_atom": -1.706, "static_dielectric_constant": 16.123, "refractive_index": 2.153, "bulk_modulus_gpa": 101.052, "shear_modulus_gpa": 44.491, "electronic_dielectric_constant": 4.363, "hse06_gap_between_levels_at_gamma_ev": 2.001, "failures": [], "structure_from_the_learned_potential": {"cubic_cell_side_angstrom": 10.687, "positions_angstrom": {"O": [[3.451, 3.418, 2.008], [2.267, 3.186, 9.647], [6.044, 5.029, 1.61], [6.285, 1.588, 3.494], [8.607, 0.144, 8.11], [5.156, 3.52, 9.844], [4.374, 8.891, 10.392], [0.654, 2.924, 2.676], [7.111, 7.702, 0.748], [5.009, 9.701, 2.588], [10.349, 2.504, 8.382], [3.594, 5.194, 3.983], [7.916, 1.818, 0.998], [8.724, 8.069, 8.773], [8.962, 5.869, 5.452], [2.137, 0.838, 7.428], [7.478, 5.176, 10.088], [6.384, 4.111, 4.534], [7.698, 9.948, 5.331], [7.377, 1.92, 6.05], [1.421, 3.603, 6.995], [10.323, 8.593, 3.163], [4.653, 1.167, 1.362], [3.304, 7.668, 3.513], [0.34, 10.405, 8.781], [7.772, 9.74, 2.707], [10.063, 7.236, 0.408], [4.076, 6.489, 0.844], [10.474, 1.526, 0.106], [2.7, 0.824, 10.477], [4.656, 6.525, 6.021], [9.682, 4.249, 0.515], [6.104, 7.058, 8.998], [4.981, 1.462, 7.167], [5.124, 9.302, 5.419], [4.041, 3.786, 7.209], [9.297, 1.364, 3.523], [2.175, 8.838, 5.475], [1.066, 8.108, 8.39], [1.606, 5.888, 9.687], [7.752, 2.582, 8.597], [6.777, 4.881, 7.296], [9.654, 3.2, 5.591], [3.477, 8.563, 7.905], [1.428, 5.959, 2.049], [10.059, 8.714, 6.18], [8.603, 3.815, 2.787], [3.923, 0.926, 4.765], [0.889, 5.651, 4.594], [1.828, 8.661, 0.335], [6.246, 6.974, 3.815], [1.766, 6.127, 6.916], [6.648, 10.647, 10.583], [3.981, 5.939, 8.932], [9.325, 9.777, 0.309], [6.373, 9.459, 8.002], [7.179, 7.385, 6.63], [2.228, 2.84, 4.609], [8.703, 6.579, 2.634], [10.559, 0.585, 5.845], [2.265, 10.022, 2.633], [9.651, 5.216, 8.124]], "Sn": [[8.831, 8.357, 1.657], [5.411, 5.542, 10.339], [1.934, 4.356, 3.142], [8.052, 5.192, 1.427], [4.73, 6.283, 2.701], [10.625, 4.898, 6.334], [7.943, 6.232, 8.352], [6.603, 0.487, 1.837], [8.3, 9.164, 7.069], [3.552, 9.685, 4.157], [2.743, 6.679, 5.284], [3.135, 2.178, 6.312], [5.179, 8.091, 7.119], [1.133, 1.474, 9.27], [2.792, 7.586, 9.519], [6.831, 5.783, 5.393], [9.711, 2.401, 1.701], [6.365, 8.833, 9.98], [3.447, 10.059, 1.02], [5.96, 3.067, 7.84], [2.502, 4.733, 8.266], [3.716, 2.556, 0.22], [1.024, 9.682, 6.956], [9.147, 1.72, 7.031], [10.529, 8.714, 9.823], [7.817, 2.728, 4.259]], "Zn": [[0.379, 2.038, 4.53], [9.176, 3.681, 9.402], [4.346, 2.165, 3.276], [5.982, 0.451, 5.816], [6.556, 8.892, 4.001], [0.45, 5.596, 0.448], [1.411, 7.988, 2.256], [9.959, 6.906, 4.153], [8.512, 0.739, 10.042], [9.491, 10.141, 4.339]]}}, "structure_relaxed_by_dft": {"cubic_cell_side_angstrom": 10.67, "positions_angstrom": {"O": [[3.448, 3.444, 1.989], [2.291, 3.172, 9.61], [6.032, 5.014, 1.6], [6.283, 1.586, 3.503], [8.603, 0.136, 8.093], [5.161, 3.506, 9.817], [4.366, 8.875, 10.366], [0.651, 2.924, 2.68], [7.082, 7.7, 0.764], [4.999, 9.669, 2.573], [10.345, 2.5, 8.379], [3.594, 5.187, 3.986], [7.899, 1.826, 1.0], [8.712, 8.057, 8.759], [8.932, 5.854, 5.456], [2.132, 0.826, 7.413], [7.484, 5.181, 10.071], [6.349, 4.098, 4.536], [7.675, 9.941, 5.319], [7.347, 1.94, 6.067], [1.417, 3.601, 6.972], [10.311, 8.59, 3.159], [4.65, 1.176, 1.37], [3.295, 7.664, 3.491], [0.345, 10.379, 8.773], [7.762, 9.73, 2.707], [10.027, 7.206, 0.406], [4.072, 6.486, 0.813], [10.475, 1.512, 0.124], [2.708, 0.817, 10.454], [4.654, 6.516, 6.014], [9.673, 4.237, 0.528], [6.1, 7.052, 8.977], [4.964, 1.433, 7.18], [5.102, 9.277, 5.41], [4.05, 3.777, 7.172], [9.28, 1.362, 3.52], [2.171, 8.821, 5.458], [1.049, 8.07, 8.373], [1.608, 5.859, 9.67], [7.752, 2.57, 8.605], [6.768, 4.868, 7.287], [9.634, 3.191, 5.583], [3.447, 8.553, 7.89], [1.452, 5.95, 2.042], [10.044, 8.682, 6.156], [8.575, 3.811, 2.788], [3.922, 0.924, 4.757], [0.877, 5.65, 4.582], [1.817, 8.644, 0.338], [6.223, 6.957, 3.798], [1.774, 6.121, 6.9], [6.626, 10.642, 10.568], [3.988, 5.926, 8.897], [9.3, 9.76, 0.309], [6.363, 9.458, 7.987], [7.166, 7.38, 6.612], [2.238, 2.84, 4.604], [8.679, 6.574, 2.651], [10.544, 0.576, 5.84], [2.252, 10.039, 2.626], [9.642, 5.208, 8.109]], "Sn": [[8.814, 8.344, 1.662], [5.414, 5.53, 10.305], [1.928, 4.35, 3.147], [8.043, 5.19, 1.428], [4.71, 6.268, 2.676], [10.606, 4.891, 6.321], [7.938, 6.225, 8.327], [6.594, 0.493, 1.839], [8.287, 9.144, 7.046], [3.543, 9.678, 4.14], [2.741, 6.677, 5.269], [3.136, 2.163, 6.303], [5.16, 8.089, 7.118], [1.137, 1.463, 9.264], [2.782, 7.559, 9.507], [6.789, 5.779, 5.387], [9.695, 2.396, 1.705], [6.358, 8.826, 9.962], [3.437, 10.037, 1.013], [5.967, 3.043, 7.81], [2.512, 4.722, 8.236], [3.723, 2.554, 0.22], [1.03, 9.654, 6.949], [9.14, 1.719, 7.028], [10.507, 8.691, 9.812], [7.803, 2.733, 4.269]], "Zn": [[0.388, 2.025, 4.524], [9.171, 3.685, 9.397], [4.347, 2.182, 3.274], [5.97, 0.437, 5.814], [6.529, 8.873, 3.983], [0.457, 5.573, 0.454], [1.401, 7.972, 2.26], [9.934, 6.919, 4.174], [8.487, 0.753, 10.017], [9.468, 10.132, 4.318]]}}, "run_times": ["r²SCAN response to a field in our DFT code, 4 runs (98 to 100 atoms): 26 to 36 s each on one H100."]}